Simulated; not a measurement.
{"formula": "Mg3CuGa2", "space_group": "Pnma", "property": "relaxed structure and formation energy", "method": {"name": "r²SCAN", "program": "dft", "known_error": "On alloys and other crystals with few anions or none in our tests, it missed measured formation enthalpies by 0.05 eV per atom and volumes by 1.5% on average. Its competing phases and elements may have used any of our builds. Put on one zero, their energies agreed within 0.13 meV per atom in nine of ten, but about one magnetic run in fifty ended in another state."}, "notes": ["The hull is built from a list of measured and predicted phases of these elements, in the same method. Most of those were relaxed by a learned potential and then loosely by DFT, which in a few left the potential's cell as it was.", "In our tests the cohesive energies of 22 transition metals missed by 0.4 eV per atom on average, and a compound carries its elements' errors in proportion.", "The states at the Fermi level are averaged over about 0.1 eV.", "A label such as Mg1 counts that element's sites, in the structure's order.", "The formation energy is relative to hcp Mg, fcc Cu and α-Ga.", "Our list of phases has no other structure of this formula, so none was compared."], "structure": {"cell": {"a": 10.562, "b": 4.26, "c": 9.613}, "sites": [["Mg", "4c", 0.0396, 0.25, 0.1274], ["Mg", "4c", 0.2169, 0.25, 0.8261], ["Mg", "4c", 0.3535, 0.25, 0.0964], ["Cu", "4c", 0.1105, 0.25, 0.4054], ["Ga", "4c", 0.3123, 0.25, 0.5284], ["Ga", "4c", 0.4866, 0.25, 0.8274]], "relaxed_in": "r²SCAN", "before_relaxation": {"source": "a calculated one from the Alexandria database", "space_group": "Pnma", "cell": {"a": 10.729, "b": 4.333, "c": 9.544}, "sites": [["Mg", "4c", 0.0373, 0.25, 0.1242], ["Mg", "4c", 0.2123, 0.25, 0.8329], ["Mg", "4c", 0.3565, 0.25, 0.1007], ["Cu", "4c", 0.1123, 0.25, 0.4069], ["Ga", "4c", 0.3115, 0.25, 0.5381], ["Ga", "4c", 0.4828, 0.25, 0.8201]]}}, "values": {"formation_energy_eV_per_atom": -0.147, "energy_above_hull_meV_per_atom": 42, "cohesive_energy_eV_per_atom": 2.6, "band_gap_eV": 0.0, "states_at_fermi_level_per_eV_per_atom": 0.27, "unenhanced_sommerfeld_coefficient_mJ_per_K2_per_mol_of_atoms": 0.65, "density_g_per_cm3": 4.24, "volume_Å3_per_atom": 18.02, "magnetic_order": "none", "dimensions_of_bonding": 3, "is_polar": false, "nearest_neighbours_Å": {"Cu–Ga": 2.44, "Mg–Cu": 2.72, "Mg–Ga": 2.81}, "neighbours": {"Mg1": "1 Cu at 2.77 Å, 5 Ga (2 at 2.81, 1 at 2.83 and 2 at 2.88 Å) and 7 Mg at 3.30 to 3.48 Å", "Mg2": "5 Ga (2 at 2.85, 2 at 2.90 and 1 at 3.03 Å), 2 Cu at 2.91 Å and 6 Mg at 2.97 to 3.48 Å", "Mg3": "3 Cu (1 at 2.72 and 2 at 2.84 Å), 5 Ga (2 at 2.82, 2 at 2.83 and 1 at 2.94 Å) and 5 Mg at 2.97 to 3.33 Å", "Cu": "4 Ga (1 at 2.44, 2 at 2.48 and 1 at 2.88 Å) and 6 Mg at 2.72 to 2.91 Å", "Ga1": "1 Cu at 2.44 Å and 8 Mg at 2.81 to 3.03 Å", "Ga2": "3 Cu (2 at 2.48 and 1 at 2.88 Å, the nearest two 118° apart) and 7 Mg at 2.82 to 2.94 Å"}, "shortest_distances_of_other_pairs_Å": {"Ga–Ga": 3.41, "Cu–Cu": 3.65}, "lowest_mixture_of_other_formulas": [{"formula": "Mg2Ga", "space_group": "P-62c", "share_of_atoms": 0.5, "formation_energy_eV_per_atom": -0.154, "structure_is_from": "the Materials Project"}, {"formula": "MgCuGa", "space_group": "Cmcm", "share_of_atoms": 0.5, "formation_energy_eV_per_atom": -0.224, "structure_is_from": "our own calculations"}], "energy_above_that_mixture_meV_per_atom": 42}, "notes_on_the_results": {"notes": ["DFT reaches this structure both by itself and after a learned potential has taken the relaxation's first steps. No distortion of lower symmetry was looked for, except any that an order of spins or orbitals brings, so the crystal may be unstable against one.", "No moments survive from a start with parallel spins."]}, "run_times": {"relaxation_and_ground_state": ["The learned potential PET-MAD, first guess at the structure, which DFT may not use (24 atoms): 10 s on 4 vCPUs (Intel Xeon).", "r²SCAN single point, 3 runs (24 atoms): from 29 s (84 k-points, light settings) to 37 s (24 k-points, spin-polarised) on 4 vCPUs (Intel Xeon), summing to 1.7 min.", "r²SCAN single point, 2 runs (24 atoms): 17 s (84 k-points, spin-polarised, light settings) and 20 s (216 k-points) on 16 vCPUs (Intel Xeon).", "r²SCAN relaxation, 4 runs (24 atoms): from 18 s (40 k-points, 4 steps) to 45 s (216 k-points, 6 steps) on 16 vCPUs (Intel Xeon), summing to 2.0 min.", "r²SCAN single point with band energies (24 atoms, 108 k-points, bands at 129 k-points): 35 s on 16 vCPUs (Intel Xeon).", "Together these used 58 vCPU-minutes."]}}